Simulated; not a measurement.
{"formula": "Mg5Au4Zn2", "space_group": "C2/m", "property": "relaxed structure and formation energy", "method": {"name": "r²SCAN", "program": "our DFT code", "known_error": "On alloys and other crystals with few anions or none in our tests, it missed measured formation enthalpies by 0.05 eV per atom and volumes by 1.5% on average. Its competing phases and elements may have used any of our builds. Put on one zero, their energies agreed within 0.13 meV per atom in nine of ten, but about one magnetic run in fifty ended in another state."}, "notes": ["A learned potential took the relaxation's first steps, and DFT finished it. No distortion of lower symmetry was looked for, except any that an order of spins or orbitals brings, so the crystal may be unstable against one.", "The values with spin–orbit coupling rest on a further run, with no atom moved. All the others leave it out. In our tests on six compounds, our DFT code and VASP differed by 0.01 eV per atom on average in the coupling's effect on the formation energy.", "The hull is built from a list of measured and predicted phases of these elements, in the same method. Most of those were relaxed by a learned potential and then loosely by DFT, which in a few left the potential's cell as it was.", "In our tests the cohesive energies of 22 transition metals missed by 0.4 eV per atom on average, and a compound carries its elements' errors in proportion.", "The states at the Fermi level are averaged over about 0.1 eV.", "A label such as Mg1 counts that element's sites, in the structure's order.", "The formation energy is relative to hcp Mg, fcc Au and hcp Zn.", "Our list of phases has no other structure of this formula, so none was compared."], "values": {"formation_energy_eV_per_atom": -0.399, "energy_above_hull_meV_per_atom": 89, "cohesive_energy_eV_per_atom": 2.69, "band_gap_eV": 0.0, "states_at_fermi_level_per_eV_per_atom": 0.23, "unenhanced_sommerfeld_coefficient_mJ_per_K2_per_mol_of_atoms": 0.54, "density_g_per_cm3": 9.0, "volume_Å3_per_atom": 17.45, "magnetic_order": "none", "formation_energy_with_spin_orbit_eV_per_atom": -0.412, "band_gap_with_spin_orbit_eV": 0.0, "states_at_fermi_level_with_spin_orbit_per_eV_per_atom": 0.23, "dimensions_of_bonding": 3, "is_polar": false, "nearest_neighbours_Å": {"Au–Zn": 2.62, "Mg–Au": 2.77}, "neighbours": {"Mg1": "6 Au (2 at 2.80 and 4 at 2.89 Å), 2 Zn at 2.94 Å and 6 Mg (2 at 3.12 and 4 at 3.26 Å)", "Mg2": "5 Au (2 at 2.77, 2 at 2.80 and 1 at 3.15 Å), 6 Mg at 2.94 to 3.26 Å and 1 Zn at 3.11 Å", "Mg3": "5 Au (1 at 2.78, 3 at 2.81 and 1 at 2.96 Å), 3 Zn (2 at 2.83 and 1 at 2.95 Å) and 4 Mg (1 at 2.97, 1 at 3.07 and 2 at 3.23 Å)", "Au1": "2 Zn at 2.62 and 2.99 Å, 7 Mg at 2.78 to 3.15 Å and 1 Au at 2.90 Å", "Au2": "2 Zn at 2.72 Å, 6 Mg at 2.77 to 2.96 Å and 4 Au (1 at 2.90, 1 at 3.28 and 2 at 3.37 Å)", "Zn": "4 Au (1 at 2.62, 2 at 2.72 and 1 at 2.99 Å), 1 Zn at 2.68 Å and 5 Mg at 2.83 to 3.11 Å"}, "lowest_mixture_of_other_formulas": [{"formula": "MgAu", "space_group": "Pm-3m", "share_of_atoms": 0.515, "formation_energy_eV_per_atom": -0.61, "structure_is_from": "the Materials Project"}, {"formula": "Mg2AuZn3", "space_group": "R-3m", "share_of_atoms": 0.364, "formation_energy_eV_per_atom": -0.299, "structure_is_by_analogy": true}, {"formula": "Mg5Au3", "space_group": "I4/mcm", "share_of_atoms": 0.121, "formation_energy_eV_per_atom": -0.542, "structure_is_from": "Alexandria"}], "energy_above_that_mixture_meV_per_atom": 89}, "structure": {"cell": {"a": 10.29, "b": 4.756, "c": 7.846, "beta": 90.65}, "sites": [["Mg", "2a", 0, 0, 0], ["Mg", "4i", 0.2958, 0, 0.0929], ["Mg", "4i", 0.3527, 0, 0.4652], ["Au", "4i", 0.1704, 0, 0.7245], ["Au", "4i", 0.4466, 0, 0.8025], ["Zn", "4i", 0.0763, 0, 0.3625]], "relaxed_in": "r²SCAN", "before_relaxation": {"source": "a calculated one from the Alexandria database", "space_group": "C2/m", "cell": {"a": 10.45, "b": 4.794, "c": 7.923, "beta": 91.12}, "sites": [["Mg", "2a", 0, 0, 0], ["Mg", "4i", 0.2966, 0, 0.0903], ["Mg", "4i", 0.3522, 0, 0.4646], ["Au", "4i", 0.1721, 0, 0.7275], ["Au", "4i", 0.4478, 0, 0.802], ["Zn", "4i", 0.0768, 0, 0.3636]]}}, "notes_on_the_results": {"notes": ["No lower state came from starting with parallel spins."]}, "run_times": {"relaxation_and_ground_state": ["The learned potential PET-MAD, first guess at the structure, which DFT may not use (11 atoms): 16 s on 4 vCPUs (AMD EPYC).", "Our DFT code, r²SCAN single point, 2 runs (11 atoms): 18 s (200 k-points, light settings) and 23 s (60 k-points, spin-polarised) on 4 vCPUs (Intel Xeon).", "Our DFT code, r²SCAN single point, 3 runs (11 atoms): from 10 s to 23 s (both of those: 200 k-points, spin-polarised, light settings) on 16 vCPUs (Intel Xeon), summing to 51 s.", "Our DFT code, r²SCAN relaxation, 2 runs (11 atoms, 5 steps): 19 s (240 k-points) and 21 s (480 k-points) on 16 vCPUs (Intel Xeon).", "Our DFT code, r²SCAN single point with band energies (11 atoms, 240 k-points, bands at 343 k-points): 28 s on 16 vCPUs (Intel Xeon).", "Our DFT code, r²SCAN single point with density of states (11 atoms, 108 k-points, 864-point k-mesh for the density of states): 13 s on 16 vCPUs (Intel Xeon).", "Our DFT code, r²SCAN+SOC single point with density of states (11 atoms, 108 k-points, 864-point k-mesh for the density of states): 43 s on 16 vCPUs (Intel Xeon).", "Together these used 50 vCPU-minutes."]}}